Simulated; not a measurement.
{"formula": "Cu2Al2Se3S", "space_group": "C2", "property": "self-trapping of a carrier as a small polaron", "of": {"carrier": "electron"}, "method": {"name": "r²SCAN supercell at one k-point, searched from several distortions in PBEsol, with the carrier's self-interaction avoided by taking its energy from an orbital of the distorted, neutral cell and its forces from a run with a twentieth of it", "program": "VASP 6.6.1, with our DFT code for the permittivities", "known_error": "In 34 cases in oxides and halides, of which only three were free holes, it agreed with measurement on whether a carrier traps itself."}, "notes": ["A starting distortion around a single atom was calculated for Cu and Al, and for no other element.", "Only a few of the crystal's bonds and sites were distorted, so a trap elsewhere isn't ruled out.", "The remaining notes are on the crystal's structure and ground state.", "r²SCAN puts Cu's and Ag's filled d levels too high, so such a compound's gap is typically 0.6 to 1.1 eV too narrow, and can close."], "structure": {"cell": {"a": 12.183, "b": 5.52, "c": 5.516, "beta": 116.53}, "sites": [["Cu", "4c", 0.1179, 0, 0.8519], ["Al", "4c", 0.1227, 0.4793, 0.3787], ["Se", "2a", 0, 0.7332, 0], ["Se", "4c", 0.2502, 0.7341, 0.7502], ["S", "2b", 0, 0.2471, 0.5]], "relaxed_in": "r²SCAN", "starting_structure": "a calculated one from the Open Quantum Materials Database"}, "values": {"trapping_energy_eV": 0.0}, "ground_state": {"method": "r²SCAN", "program": "our DFT code", "energy_above_hull_meV_per_atom": 4, "magnetic_order": "none"}, "notes_on_the_results": {"notes": ["The supercell has 48 atoms, and its images lie 10.3 Å apart. In that cell, at one mean-value k-point, away from Γ, VASP relaxed three starting distortions with PBEsol, in which none bound the electron, and then the likeliest of them with r²SCAN. In r²SCAN, at that k-point, the undistorted cell's lowest empty orbital is 33% on Se, 31% on Cu, 19% on Al and 16% on S, counting only what lies within spheres about the atoms, which would miss much of it if it is s-like.", "No self-trapped electron was found. From the likeliest starting structure it spread too far to count as localised in both functionals, even when the forces that it exerts on the atoms were artificially increased. So the trapping energy is given as 0. A large polaron, wider than the cell, isn't ruled out."]}, "run_times": {"this_property": ["Our DFT code, r²SCAN single point (8 atoms, 60 k-points): 9 s on 4 vCPUs (Intel Xeon).", "Our DFT code, r²SCAN DFPT Γ-point phonons, permittivity and Born charges with their ground state (8 atoms, 96 k-points, further k-points of its own for the field's response): 1.9 min on 4 vCPUs (AMD EPYC 9R45).", "pydefect, finite-size charge corrections: 2 s on 4 vCPUs (AMD EPYC)."]}}